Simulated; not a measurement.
{"formula": "Na2Cu3O4", "space_group": "C2/m", "property": "band gap", "method": {"name": "HSE06, without phonons or spin–orbit coupling", "program": "dft", "known_error": "In our tests on nine magnetic oxides of copper, HSE06's gap was always wider than the measured one, by 1.4 eV on average."}, "notes": ["Whether the gap is direct is judged in the zone of the magnetic cell, which is twice as large as the crystal's primitive cell and folds its bands.", "Excitations within a partly filled d shell can absorb light far below this gap.", "The remaining notes are on the crystal's structure and ground state.", "r²SCAN binds monovalent Cu in oxides too weakly against divalent Cu and the metal, by about 0.1 eV for each Cu atom in our test against measurement. So it makes Cu₂O unstable against CuO and Cu, though the real one is stable.", "r²SCAN can choose the wrong magnetic order, or give one to a crystal that really has none."], "values": {"band_gap_eV": 2.75, "gap_type": "indirect", "least_direct_gap_eV": 2.83, "sizes_of_the_largest_moments_within_atomic_spheres_μB": {"Cu": 0.68, "O": 0.23}}, "structure": {"cell": {"a": 13.39, "b": 2.916, "c": 5.322, "beta": 108.92}, "sites": [["Na", "4i", 0.2975, 0, 0.8035], ["Cu", "2a", 0, 0, 0], ["Cu", "4i", 0.3997, 0, 0.3981], ["O", "4i", 0.1058, 0, 0.3626], ["O", "4i", 0.1195, 0, 0.8588]], "relaxed_in": "r²SCAN", "starting_structure": "a calculated one from the Materials Project"}, "ground_state": {"method": "r²SCAN", "program": "dft", "energy_above_hull_meV_per_atom": 39, "band_gap_eV": 0.66, "magnetic_order": "antiferromagnetic"}, "notes_on_the_results": {"notes": ["The remaining notes are on the crystal's structure and ground state.", "The crystal's relaxation began in space group Immm with 9 atoms in the primitive cell, and didn't keep that symmetry."]}, "run_times": {"this_property": ["HSE06 single point with band energies (18 atoms, 48 k-points, bands at 5 k-points, spin-polarised): 22 s on 16 vCPUs (AMD EPYC)."]}}